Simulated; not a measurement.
{"formula": "SrMg6Zn6", "space_group": "Immm", "property": "phonon-limited electrical resistivity", "method": {"name": "Harmonic phonons and their coupling to the electrons by linear response in r²SCAN, without spin–orbit coupling, and then the Boltzmann equation, whose result our own script scales to the converged plasma energy", "program": "dft", "known_error": "In our tests it gave 0.35 to 1.6 times the measured resistivities of 37 compounds, and typically 0.85 times."}, "notes": ["Mg and Zn are ordered here on sites with like surroundings, over which a real sample may mix them at random. The resistivity is the ordered model's. Scattering by disorder is left out, and can far outweigh the phonons', so the disordered alloy's may be many times higher.", "The mesh of phonons stands for a supercell 14 Å wide. The electrons' smearing of 0.4 eV, with which the phonons were calculated, can hide a weak charge-density wave. For the sums over the Fermi surface, the phonons and their coupling were interpolated onto a much denser mesh.", "The resistivity that is given without an axis is the inverse of the conductivity's mean over directions, the mean free path is a mean too, and the plasma energy a root mean square.", "In our tests on 20 superconductors, λ in r²SCAN was typically 1.5 times the value inferred from experiment."], "caution": "Some of these results are doubtful; see the notes after them.", "structure": {"cell": {"a": 5.388, "b": 9.553, "c": 9.65}, "sites": [["Sr", "2a", 0, 0, 0], ["Mg", "4g", 0, 0.351, 0], ["Mg", "4h", 0, 0.2982, 0.5], ["Mg", "4i", 0, 0, 0.3477], ["Zn", "4j", 0.5, 0, 0.2251], ["Zn", "8k", 0.25, 0.25, 0.25]], "relaxed_in": "r²SCAN", "starting_structure": "a calculated one from the Alexandria database"}, "values": {"resistivity_300K_microohm_cm": 13, "resistivity_by_axis_300K_microohm_cm": {"a": 10, "b": 16, "c": 15}, "resistivity_rise_300K_percent_per_K": 0.36, "resistivity_77K_microohm_cm": 2.3, "resistivity_of_8nm_wire_along_best_of_three_axes_300K_microohm_cm": 19, "current_weighted_mean_free_path_300K_nm": 11, "drude_lifetime_300K_fs": 13, "electronic_thermal_conductivity_by_wiedemann_franz_300K_W_per_m_K": 55, "plasma_energy_eV": 5.3, "plasma_energy_by_axis_eV": {"a": 6.1, "b": 4.9, "c": 4.9}, "root_mean_square_fermi_speed_1e6_m_per_s": 0.79, "states_of_both_spins_at_fermi_level_per_eV_per_atom": 0.33, "electron_phonon_coupling_lambda": 0.33, "transport_electron_phonon_coupling": 0.33, "phonon_energy_below_which_half_of_the_transport_coupling_lies_meV": 13, "phonon_energy_below_which_half_of_the_resistivity_at_77K_lies_meV": 12}, "ground_state": {"method": "r²SCAN", "program": "dft", "energy_above_hull_meV_per_atom": 11, "magnetic_order": "none"}, "notes_on_the_results": {"notes": ["In μΩ cm, the resistivity is 1207 times the transport coupling, λ_tr, over the square of the plasma energy in eV, times 0.96 for how fully 300 K excites the phonons, and times 0.99 for the rest: the current favours the states that scatter least, and the bands change within kT of the Fermi level. The rise with temperature and the value at 77 K are by Ziman's formula, which at 77 K lay 10 to 80% above the full Boltzmann equation in our tests.", "The wire is a square one along a, the best of three directions at right angles, whose walls scatter every electron diffusely. Wires in other directions may differ: in our two tests on cubic metals, they gave up to 7% more in NiAl, and about twice as much in ReO₃.", "The mean free path isn't scaled to the converged plasma energy, and its convergence with the mesh for the Fermi surface wasn't checked. With an eighth of the points on the mesh for the Fermi surface, the resistivity comes out within 1%, and the wire's differs by under 1%. The full mesh's density of states is within 3% of the converged one. The phonons' own mesh wasn't refined. At q = (0, 0.5, 0.5) and q = (0.5, 0, 0.5) in the reciprocal axes of the cell that is given, where a distortion would double the primitive cell, the phonons are merely interpolated, so an instability there could be missed."]}, "run_times": {"this_property": ["r²SCAN single point (13 atoms, 45 k-points): 9 s on 4 vCPUs (Intel Xeon).", "r²SCAN single point (13 atoms, 360 k-points): 10 s on 16 vCPUs (Intel Xeon).", "r²SCAN relaxation (13 atoms, 160 k-points, 3 steps): 10 s on 16 vCPUs (Intel Xeon).", "r²SCAN DFPT electron–phonon coupling with its ground state, Boltzmann resistivity and Eliashberg equations (13 atoms, 128 k-points, 16-point q-mesh, 3,456-point fine k- and q-mesh): 60 min on 60 vCPUs (Intel Xeon).", "Together these used 60 vCPU-hours."]}}